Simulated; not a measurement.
{"formula": "BaSnO3", "space_group": "C2/c", "property": "spin–orbit splittings at the band edges", "method": {"name": "r²SCAN with spin–orbit coupling", "program": "dft", "known_error": "In our tests on 11 semiconductors with no atom heavier than tellurium, r²SCAN's split-off energies were typically 5% under the measured ones (in Carrier and Wei, arXiv:cond-mat/0403409), while its gaps are usually too narrow, and its spin splittings have had only one test against measurement (Sakano et al., arXiv:1205.3005)."}, "notes": ["The bands, and so the gap, were made self-consistent with spin–orbit coupling, with no atom moved.", "The crystal has an inversion, which with time reversal keeps every level twofold, so no band's spins are split.", "Coordinates of k are in the reciprocal axes of the conventional cell.", "The remaining notes are on the crystal's structure and ground state.", "The gap in r²SCAN is typically 20 to 30% too narrow, by our tests."], "values": {"r²SCAN_gap_without_the_coupling_eV": 3.16, "r²SCAN_gap_with_the_coupling_eV": 3.16, "valence_top_at": "near k = (0, 0.67, 0)", "conduction_bottom_at": "Γ", "valence_spin_splitting_meV": 0, "valence_spin_splitting_coefficient_α_eV_Å": 0, "conduction_spin_splitting_meV": 0, "conduction_spin_splitting_coefficient_α_eV_Å": 0}, "measured": ["Measured on BaSnO3 (perovskite, Pm-3m): band gap 3.1 eV.", "Measured on BaSnO3 (cubic perovskite, Pm-3m): band gap 3.0 eV (indirect, approximate)."], "structure": {"cell": {"a": 11.538, "b": 10.498, "c": 5.513, "beta": 92.67}, "sites": [["Ba", "8f", 0.2062, 0.1089, 0.2906], ["Sn", "4e", 0, 0.4247, 0.25], ["Sn", "4e", 0, 0.7503, 0.25], ["O", "8f", 0.0937, 0.2959, 0.4479], ["O", "8f", 0.0929, 0.4267, 0.928], ["O", "8f", 0.129, 0.1321, 0.8497]], "relaxed_in": "r²SCAN", "starting_structure": "a calculated one from the Alexandria database"}, "ground_state": {"method": "r²SCAN", "program": "dft", "energy_above_hull_meV_per_atom": 136, "magnetic_order": "none"}, "notes_on_the_results": {"notes": ["Without the coupling, neither edge is a threefold level that lies clear of the other bands, so no split-off energy is given.", "The remaining notes are on the crystal's structure and ground state.", "The crystal lies 136 meV per atom above another structure of this formula, a measured one (COD 1538370) in space group Pm-3m."]}, "run_times": {"this_property": ["r²SCAN+SOC single point with band energies (20 atoms, 30 k-points, with a search for the band edges over many further k-points): 23 s on 16 vCPUs (AMD EPYC)."]}}